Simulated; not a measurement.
{"step": "SiI* → I* + Si*", "face": "tetragonal WSi₂(112)", "about": "Part of a network of reactions for the thermal atomic layer deposition of WSi2 on itself. The slab was cut from the crystal at rev-vdW-DF2's lattice (a = 3.226, c = 7.858 Å), and is 8.4 Å thick, with its lowest 57% of atoms held and Si outermost. In rev-vdW-DF2 it had the lowest surface energy of 19 endings of 9 low-index faces that aren't polar, each in its smallest cell, at chemical potentials midway between those of the film's equilibria with its two neighbouring solids. In rev-vdW-DF2's tests of this slab with Cl, CO and an adatom, a finer k-mesh than the energies' moved an energy of adsorption by up to 0.005 eV (0.3%), a wider cell (where the site was the same) by 0.04 eV (2.4%), and more held layers by 0.09 eV (5.5%), where the percentages are of those energies' mean size. Its outer atoms shift off their symmetric places, in patterns that lie within 0.02 eV a cell of one another. The film is taken to be this form of the crystal, though it may grow in another, or be amorphous.", "method": "Plane-wave PAW DFT in our DFT code. rev-vdW-DF2 made the structures and vibrations, from starts that learned potentials proposed, and r²SCAN+rVV10, optB88-vdW and RPBE are single points on those structures. optB88-vdW is close kin to rev-vdW-DF2, so their agreement shows little, and RPBE has no dispersion, so it binds large fragments too weakly. A star marks what is adsorbed. Each fragment is alone in its cell on a clean face, where a film that grows is crowded and rough. Energies are electronic, with no zero-point energy unless they say so. The slab is W24Si60, with its lowest 48 atoms held, in a cell of 1.24 nm² by 25 Å, with a dipole correction. Its k-mesh is 2×2 shifted for structures and 3×3 for energies, which are extrapolated from a Gaussian smearing of 0.2 eV. Each energy had a search for lower electronic states. rev-vdW-DF2's also tested for a magnet, and the other methods have spin only where it found one. Wavenumbers are with the slab held still, so by the reduced mass the stretch of a bond to one of its atoms is too low, by up to about half where that atom is much the lighter. Reactants and products are each at their lowest found, and apart, from runs that aren't among those timed here. Atoms count as bonded within 1.22 times the sum of their covalent radii plus 0.1 Å, and hollows of different stacking aren't told apart.", "search": "The learned potential PET-MAD began 18 scans and 40 guesses with the bonds half made, and refined the lowest, which it also tried at 24 other places. Another learned potential climbed from 32 copies of the lowest tops. DFT tried 2 of the lowest paths, and a lower one may exist. Moves between sites and conformers are taken to be faster than the step. One calculator jumped between all these structures, which is the likely cause of any warning on its trajectory's energy.", "known_errors": ["Against 15 barriers of small molecules on Ru, Rh, Ir and NiAl, derived from measurements (three are those of functionals that match molecular beams, one of them RPBE), the mean absolute error was 0.41 eV (46% of the mean size) in rev-vdW-DF2, 0.50 (55%) in r²SCAN+rVV10, 0.35 (39%) in optB88-vdW and 0.16 (18%) in RPBE. On average rev-vdW-DF2 put the 7 from the gas 0.56 eV (77%) too low, the 5 splittings on the surface 0.29 eV (31%) too low and the 3 recombinations 0.28 eV (22%) too high. In rev-vdW-DF2, 29 differences between them of over 0.2 eV (0.87 on average) were 58% off, and 86% had the right sign. So rev-vdW-DF2 missed our pass mark (0.2 eV and 25%, with differences under 50% off and 85% right in sign). RPBE met it. Trends between faces are barely tested. No measured case had a halogen, a precursor or a large ligand, or was on Mo or a silicide.", "A random 162 steps were searched again on PET-MAD alone, about three times as hard and from another seed. In rev-vdW-DF2 its top was over 0.1 eV lower (about 14% of a typical barrier) in 24, and that much higher in 11. Only 10 of the lower ones were converged saddles that lead to the products, and those were at most 0.5 eV lower.", "As a test of the program alone, VASP made r²SCAN+rVV10 single points on the same structures for 1099 steps of smaller fragments without spin. Its barriers differed from our DFT code's by a mean 0.004 eV (0.6% of their mean size), and by at most 0.03."], "outcome": "The top is a saddle that was converged on DFT's forces, with a negative curvature along its mode. DFT relaxations from its two sides gave the structures before and after it. Those could stop at 0.05 eV/Å, so either may be a shelf and no true minimum.", "top_above_the_reactants_eV": {"rev-vdW-DF2": 0.04, "r²SCAN+rVV10": 0.07, "optB88-vdW": 0.06, "RPBE": 0.1, "range": "0.06 eV, of values near zero (0.03 eV without RPBE)"}, "reaction_energy_eV": {"rev-vdW-DF2": -0.53, "r²SCAN+rVV10": -0.5, "optB88-vdW": -0.46, "RPBE": -0.54, "range": "0.08 eV, 16% of their mean size (0.07 eV without RPBE)", "signs": "agree"}, "rates": {"about": "By transition-state theory, at kT/h over the highest in free energy of the top and the two sides, with no tunnelling, diffusion or count of equivalent paths. Where two fragments meet, a constant is per site, and is to be multiplied by both coverages. The adsorbate's atoms vibrate harmonically on a rigid slab, with imaginary modes and those under 50 cm⁻¹ raised to that, which understates the entropy of what is loosely bound.", "°C": [200, 300, 400], "forward": {"rev-vdW-DF2_zero_point_change_to_the_top_eV": -0.01, "rev-vdW-DF2_prefactor_over_the_top_at_300_°C_per_s": "1.7e+12", "log10_rate_constant_per_s": {"rev-vdW-DF2": [11.9, 11.9, 12.0], "r²SCAN+rVV10": [11.6, 11.7, 11.8], "optB88-vdW": [11.7, 11.8, 11.9], "RPBE": [11.3, 11.5, 11.6], "range": [0.6, 0.4, 0.4], "range_without_RPBE": [0.3, 0.2, 0.2]}}, "backward": {"rev-vdW-DF2_zero_point_change_to_the_top_eV": 0.01, "rev-vdW-DF2_prefactor_over_the_top_at_300_°C_per_s": "7.9e+11", "log10_rate_constant_per_s": {"rev-vdW-DF2": [5.7, 6.8, 7.5], "r²SCAN+rVV10": [5.7, 6.8, 7.5], "optB88-vdW": [6.2, 7.2, 7.9], "RPBE": [5.0, 6.2, 7.0], "range": [1.2, 1.0, 0.9], "range_without_RPBE": [0.5, 0.4, 0.4]}}}, "in_rev-vdW-DF2": {"apart": {"SiI*": "Si to 2 Si and 1 W", "I*": "I to 1 Si", "Si*": "Si to 4 Si and 1 W"}, "along_the_path": {"before": {"eV_against_the_top_on_the_structures_mesh": -0.05, "parting_Si1–I2_Å": 2.48, "bonded": "Si to 2 Si and 1 W"}, "top": {"eV_against_the_top_on_the_structures_mesh": 0.0, "parting_Si1–I2_Å": 2.59, "bonded": "Si to 2 Si and 1 W"}, "after": {"eV_against_the_top_on_the_structures_mesh": -0.55, "parting_Si1–I2_Å": 3.59, "bonded": "Si to 2 Si and 1 W; I to 1 Si"}}, "at_the_top": {"bonds_to_the_slab_Å": {"Si1–Si(s)": [2.31, 2.34], "Si1–W(s)": [2.52]}, "own_bonds_Å": {"Si1–I2": 2.59}, "bader_charge_e": -0.13, "bader_charges_e": {"Si1": 0.23, "I2": -0.36}, "work_function_eV": {"clean": 4.63, "with_it": 4.67}, "d_band_centre_of_the_bonded_atoms_when_clean_eV": -0.31, "largest_move_of_a_slab_atom_Å": 0.53, "wavenumbers_cm-1": "25i 25 91 205 308 380", "structure_Å": "Si1 0.00 0.00 1.07; I2 -1.62 -0.94 2.86; W(s) 0.03 -1.08 -1.21; Si(s) -0.94 1.48 -0.43; Si(s) 2.12 0.35 0.17"}}, "run_times": ["a search for a fragment's poses with the learned potential PET-MAD (86 atoms): 181 s on 16 vCPUs (AMD EPYC).", "a search for a step's saddles with the learned potential PET-MAD (86 atoms): 735 s on 16 vCPUs (Intel Xeon).", "rev-vdW-DF2 search for a saddle and its ends in our DFT code, with the learned potential PET-MAD choosing the steps (86 atoms): 497 s on 16 vCPUs (Intel Xeon).", "rev-vdW-DF2 relaxation of a slab in our DFT code (84 atoms): 26 s on 16 vCPUs (AMD EPYC).", "rev-vdW-DF2 single point on a slab in our DFT code, with a search for lower electronic states, 3 runs (84 to 86 atoms): 16 to 226 s each on 16 vCPUs (AMD EPYC).", "r²SCAN+rVV10 single point on a slab in our DFT code, with a search for lower electronic states, 2 runs (84 to 86 atoms): 82 to 100 s each on 16 vCPUs (AMD EPYC).", "optB88-vdW single point on a slab in our DFT code, with a search for lower electronic states, 2 runs (84 to 86 atoms): 29 to 42 s each on 16 vCPUs (AMD EPYC).", "RPBE single point on a slab in our DFT code, with a search for lower electronic states, 2 runs (84 to 86 atoms): 19 to 28 s each on 16 vCPUs (AMD EPYC).", "searches for saddles and their ends with a learned potential, and not DFT (86 atoms): 41 s on one shared H100.", "rev-vdW-DF2 force constants of an adsorbate by finite differences in our DFT code (86 atoms): 135 s on 16 vCPUs (AMD EPYC)."]}